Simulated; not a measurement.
{"formula": "PdGa5", "space_group": "I4/mcm", "property": "surface energy and work function", "of": {"face": "(0 0 1)", "terminations": ["Ga, with 2 Ga at 1.38 Å beneath it as cut", "2 Ga, with Pd at 1.09 Å beneath it as cut"]}, "method": {"name": "r²SCAN on a slab", "program": "dft", "known_error": "In our r²SCAN tests, work functions were 0.2 eV too low on average and up to 0.7 (37 faces of 16 crystals), and five elements' mean surface energies within 21% of measurement; compounds' are untested."}, "notes": ["The surface stress is rough: in our test on one face of a metal, it went from 0.8 to 1.9 N/m with the mesh and the thickness.", "The cut breaks 29.0 Ga–Ga (2.77 to 2.83 Å) and 4.8 Pd–Ga (2.48 Å) bonds per nm², for the two new faces together.", "The slab's two sides differ, so its energy and stress are their means, and any pair of numbers is in the order of the terminations.", "The slab is bare and stoichiometric. A learned potential (PET-OMat) chose its cut and starting positions, from which r²SCAN relaxed it, with its middle held. A reconstruction may have been missed, and no other thickness was tried."], "values": {"mean_surface_energy_J_per_m2": 0.83, "work_function_eV": [4.84, 4.31], "mean_tensile_surface_stress_averaged_over_directions_N_per_m": 1.3, "outer_atoms_move_out_from_slab_middle_A": [{"Ga": 0.12}, {"Ga": -0.19}]}, "structure": {"cell": {"a": 6.434, "c": 9.916}, "sites": [["Pd", "4a", 0, 0, 0.25], ["Ga", "4c", 0, 0, 0], ["Ga", "16l", 0.1453, 0.6453, 0.1395]], "relaxed_in": "r²SCAN", "starting_structure": "a measured one from the Crystallography Open Database", "slab": {"atoms": 36, "thickness_A": 14.9, "surface_cell": {"a": 6.43, "b": 6.43, "gamma": 90.0}}}, "ground_state": {"method": "r²SCAN", "program": "dft", "energy_above_hull_meV_per_atom": 12, "magnetic_order": "none"}, "notes_on_the_results": {"notes": ["Another cut of this face gives 0.85 J/m²."]}, "run_times": {"this_property": ["The learned potential PET-OMat, first guess at the structure, which DFT may not use (12 atoms): 8 s on 4 vCPUs (AMD EPYC).", "The learned potential PET-OMat, screening and relaxations of candidate slabs, 3 runs (at most 112 atoms): from 80 s (1 face) to 4.0 min (13 faces) on 16 vCPUs, summing to 6.7 min.", "r²SCAN relaxation in a fixed cell, 6 runs (cell with vacuum): from 34 s (36 atoms, 36 k-points, 5 steps) to 3.8 min (72 atoms, 18 k-points, 8 steps) on 16 vCPUs (AMD EPYC), summing to 11 min.", "r²SCAN single point, 11 runs: from 28 s (12 atoms, 1,134 k-points) to 3.0 min (72 atoms, 45 k-points, cell with vacuum) on 16 vCPUs (AMD EPYC), summing to 13 min.", "Together these used 8.2 vCPU-hours.", "These runs were for 6 cuts of its faces together."]}}